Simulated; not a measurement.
{"formula": "YSc3Mg3", "space_group": "P6_3/m", "property": "altermagnetism and spin splitting", "method": {"name": "r²SCAN", "program": "dft", "known_error": "Its classing of a given order agreed with a second analysis for all 137 antiferromagnets in our tests, so it is as sure as the calculated order and structure."}, "notes": ["The remaining notes are on the crystal's structure and ground state.", "r²SCAN can give a metal moments that are too large, or that the real one lacks, and can choose the wrong order."], "caution": "The crystal's structure or ground state is in some doubt; see the notes after the results.", "values": {"is_altermagnet": false, "largest_spin_moment_within_a_sphere_μB": 0.41}, "structure": {"cell": {"a": 8.77, "c": 5.29}, "sites": [["Y", "2c", "1/3", "2/3", 0.25], ["Sc", "6h", 0.0262, 0.2273, 0.25], ["Mg", "6h", 0.471, 0.3827, 0.25]], "relaxed_in": "r²SCAN", "starting_structure": "a calculated one from the Alexandria database"}, "ground_state": {"method": "r²SCAN", "program": "dft", "energy_above_hull_meV_per_atom": 64, "magnetic_order": "antiferromagnetic", "kind_of_order_is_decided_in_this_method": false}, "notes_on_the_results": {"notes": ["In the calculated order, spins are opposed in half of the Sc–Sc pairs at 3.25 Å and in none at 3.27 Å. The real crystal's pattern can be another.", "It isn't an altermagnet, since a translation takes one spin's atoms to the other's, which makes the two spins' bands the same at every k-point. None of the orders that were searched is one.", "The remaining notes are on the crystal's structure and ground state.", "The magnetic order is undecided, since the lowest states are too close to rank with confidence.", "In its magnetic order, a distortion shifts atoms by up to 0.02 Å, which is averaged out in the structure that is given."]}}